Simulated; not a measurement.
{"formula": "SrCaPd2Zn", "space_group": "Imm2", "property": "surface energy and work function", "of": {"face": "(1 0 1)", "terminations": ["Zn, with Ca at 0.76 Å beneath it as cut", "Sr, with 2 Pd at 1.17 Å beneath it as cut"]}, "method": {"name": "r²SCAN on a slab", "program": "dft", "known_error": "In our r²SCAN tests, work functions were 0.2 eV too low on average and up to 0.7 (37 faces of 16 crystals), and five elements' mean surface energies within 21% of measurement; compounds' are untested."}, "notes": ["The surface stress is rough: in our test on one face of a metal, it went from 0.8 to 1.9 N/m with the mesh and the thickness.", "The cut breaks 10.3 Sr–Ca (3.56 to 3.73 Å), 10.3 Sr–Zn (3.40 to 3.49 Å), 6.9 Ca–Pd (3.14 Å), 6.9 Pd–Zn (2.60 Å), 6.9 Sr–Pd (3.16 Å) and 3.4 Ca–Zn (3.50 Å) bonds per nm², for the two new faces together.", "The slab's two sides differ, so its energy and stress are their means, and any pair of numbers is in the order of the terminations.", "The slab is bare and stoichiometric. A learned potential (PET-OMat) chose its cut and starting positions, from which r²SCAN relaxed it, with its middle held. A reconstruction may have been missed, and no other thickness was tried."], "structure": {"cell": {"a": 4.316, "b": 5.781, "c": 9.06}, "sites": [["Sr", "2a", 0, 0, 0], ["Ca", "2a", 0, 0, 0.3932], ["Pd", "4d", 0, 0.2513, 0.6985], ["Zn", "2b", 0, 0.5, 0.1973]], "relaxed_in": "r²SCAN", "starting_structure": "a calculated one from the Open Quantum Materials Database", "slab": {"atoms": 20, "thickness_A": 15.6, "surface_cell": {"a": 5.78, "b": 5.79, "gamma": 119.9}}}, "values": {"mean_surface_energy_J_per_m2": 0.89, "work_function_eV": [3.17, 2.13], "mean_tensile_surface_stress_averaged_over_directions_N_per_m": 1.3, "outer_atoms_move_out_from_slab_middle_A": [{"Zn": -0.27}, {"Sr": 0.07}]}, "ground_state": {"method": "r²SCAN", "program": "dft", "energy_above_hull_meV_per_atom": 8, "magnetic_order": "none"}, "notes_on_the_results": {"notes": ["Another cut of this face gives 0.88 J/m², as the mean of its two sides."]}, "run_times": {"this_property": ["The learned potential PET-OMat, first guess at the structure, which DFT may not use (5 atoms): 16 s on 4 vCPUs (Intel Xeon).", "The learned potential PET-OMat, screening and relaxations of candidate slabs, 3 runs (at most 112 atoms): from 29 s (1 face) to 97 s (13 faces) on 16 vCPUs, summing to 2.7 min.", "r²SCAN relaxation in a fixed cell, 5 runs (cell with vacuum, 4 steps): from 19 s (15 atoms, 63 k-points) to 87 s (15 atoms, 81 k-points) on 16 vCPUs, summing to 3.8 min.", "r²SCAN single point, 7 runs: from 21 s (15 atoms, 169 k-points, cell with vacuum) to 89 s (10 atoms, 1,020 k-points) on 16 vCPUs, summing to 7.2 min.", "r²SCAN single point, 2 runs (5 atoms): 76 s (1,700 k-points) and 2.5 min (1,950 k-points) on 4 vCPUs (Intel Xeon).", "Together these used 3.9 vCPU-hours.", "These runs were for 5 cuts of its faces together."]}}